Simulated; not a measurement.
{"formula": "K2LiScBr6", "space_group": "Fm-3m", "property": "band gap", "method": {"name": "HSE06, without phonons or spin–orbit coupling, but for the values that name the coupling", "program": "dft"}, "notes": ["The change that spin–orbit coupling makes to the gap is from HSE06 made self-consistent with it."], "values": {"band_gap_eV": 4.33, "gap_type": "direct", "valence_top_at": "Γ", "conduction_bottom_at": "Γ", "least_direct_gap_eV": 4.33, "band_gap_with_spin_orbit_eV": 4.22, "least_direct_gap_with_spin_orbit_eV": 4.22}, "structure": {"cell": {"a": 10.553}, "sites": [["K", "8c", 0.25, 0.25, 0.25], ["Li", "4a", 0, 0, 0], ["Sc", "4b", 0.5, 0.5, 0.5], ["Br", "24e", 0.2514, 0, 0]], "relaxed_in": "r²SCAN+rVV10", "starting_structure": "a calculated one from the Alexandria database"}, "ground_state": {"method": "r²SCAN+rVV10", "program": "dft", "energy_above_hull_meV_per_atom": 28, "band_gap_eV": 3.36, "magnetic_order": "none"}, "notes_on_the_results": {"notes": ["The remaining notes are on the crystal's structure and ground state.", "The crystal lies 28 meV per atom above another structure of this formula, one from OQMD in space group P2_1/c."], "on_the_method": {"known_error": "In our tests on ten ionic halides to which it gave 4 to 6 eV, HSE06 was 1.1 to 2.6 eV narrower than the measured band gap."}}, "run_times": {"this_property": ["HSE06 single point with band energies (10 atoms, 16 k-points, bands at 2 k-points): 16 s on 16 vCPUs (Intel Xeon).", "r²SCAN+SOC single point with band energies (10 atoms, 3×3×3 k-mesh, with a search for the band edges over many further k-points): 9 s on 16 vCPUs (Intel Xeon).", "HSE06+SOC single point (10 atoms, 16 k-points): 25 s on 16 vCPUs (Intel Xeon).", "r²SCAN single point, 2 runs (10 atoms): 8 s (3×3×3 k-mesh) and 10 s (5×5×5 k-mesh) on 4 vCPUs (Intel Xeon).", "r²SCAN single point with band energies, 2 runs (10 atoms, 3×3×3 k-mesh): 8 s (bands at 2 k-points) and 12 s (bands at 20 k-points) on 4 vCPUs (Intel Xeon).", "Together these used 16 vCPU-minutes."]}}